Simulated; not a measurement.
{"formula": "Sr2Rh3IrSn4", "space_group": "P-4m2", "property": "Bader charges", "method": {"name": "r²SCAN, with Bader's analysis of the density", "program": "our DFT code", "known_error": "In our tests on over 100 crystals, our DFT code's and VASP's mean charges of an element differed by 0.01 e in the median, and by about 0.3 e at most, in perchlorates, where our DFT code's match a calculation with all the electrons."}, "notes": ["Sites are numbered by element in the order of the structure's list, and are given only where an element's atoms differ by 0.05 e or more.", "A Bader charge is not an oxidation state: in a salt it's usually smaller, and in an alloy it also counts how the atoms share the space.", "Our own script averages the atoms' charges, and gives any maximum of the density on a bond between two like atoms of a non-metal or metalloid to those atoms.", "Electrons between the atoms, as in an electride, count as an atom's unless the density has a maximum there.", "The values leave out spin–orbit coupling."], "values": {"mean_charges_e": {"Sr": 1.42, "Rh": -0.98, "Ir": -1.12, "Sn": 0.3}, "charges_of_unlike_sites_e": {"Rh1": -0.7, "Rh2": -1.12}, "mean_basin_volumes_Å3": {"Sr": 18.7, "Rh": 23.8, "Ir": 25.5, "Sn": 21.8}}, "structure": {"cell": {"a": 4.52, "c": 10.843}, "sites": [["Sr", "2g", 0, 0.5, 0.2437], ["Rh", "1a", 0, 0, 0], ["Rh", "2g", 0, 0.5, 0.6295], ["Ir", "1b", 0.5, 0.5, 0], ["Sn", "1c", 0.5, 0.5, 0.5], ["Sn", "1d", 0, 0, 0.5], ["Sn", "2g", 0, 0.5, 0.8737]], "relaxed_in": "r²SCAN", "starting_structure": "a calculated one from the Alexandria database"}, "ground_state": {"method": "r²SCAN", "program": "our DFT code", "energy_above_hull_meV_per_atom": 12, "magnetic_order": "none"}, "run_times": {"this_property": ["Our DFT code, r²SCAN single point with Bader charges (10 atoms, 384 k-points): 42 s on 4 vCPUs (AMD EPYC)."]}}